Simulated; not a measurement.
{"step": "CH3COH* → CH3CO* + H*", "face": "Pt(111)", "about": "Part of a network of reactions for the thermal atomic layer deposition of Pt on itself. The slab was cut from the crystal at rev-vdW-DF2's lattice (a = 3.954 Å), and is 6.8 Å thick, with its lowest 50% of atoms held. In rev-vdW-DF2's tests of this slab with Cl, CO and an adatom, a finer k-mesh than the energies' moved an energy of adsorption by up to 0.02 eV (1.5%), a wider cell (where the site was the same) by 0.03 eV (1.7%), and more held layers by 0.04 eV (2.7%), where the percentages are of those energies' mean size.", "method": "Plane-wave PAW DFT in our DFT code. rev-vdW-DF2 made the structures and vibrations, from starts that learned potentials proposed, and r²SCAN+rVV10, optB88-vdW and RPBE are single points on those structures. optB88-vdW is close kin to rev-vdW-DF2, so their agreement shows little, and RPBE has no dispersion, so it binds large fragments too weakly. A star marks what is adsorbed. Each fragment is alone in its cell on a clean face, where a film that grows is crowded and rough. Energies are electronic, with no zero-point energy unless they say so. The slab is Pt76, with its lowest 38 atoms held, in a cell of 1.29 nm² by 25 Å, with a dipole correction. Its k-mesh is 2×2 shifted for structures and 3×3 shifted for energies, which are extrapolated from a Gaussian smearing of 0.2 eV. Each energy had a search for lower electronic states. rev-vdW-DF2's also tested for a magnet, and the other methods have spin only where it found one. Wavenumbers are with the slab held still, so by the reduced mass the stretch of a bond to one of its atoms is too low, by up to about half where that atom is much the lighter. Reactants and products are each at their lowest found, and apart, from runs that aren't among those timed here. Atoms count as bonded within 1.22 times the sum of their covalent radii plus 0.1 Å, and hollows of different stacking aren't told apart.", "search": "The learned potential PET-MAD began 18 scans and 40 guesses with the bonds half made, and refined the lowest, which it also tried at 24 other places. Another learned potential climbed from 32 copies of the lowest tops. DFT tried 1 of the lowest paths, and a lower one may exist. Moves between sites and conformers are taken to be faster than the step. One calculator jumped between all these structures, which is the likely cause of any warning on its trajectory's energy.", "known_errors": ["Against 15 barriers of small molecules on Ru, Rh, Ir and NiAl, derived from measurements (three are those of functionals that match molecular beams, one of them RPBE), the mean absolute error was 0.41 eV (46% of the mean size) in rev-vdW-DF2, 0.50 (55%) in r²SCAN+rVV10, 0.35 (39%) in optB88-vdW and 0.16 (18%) in RPBE. On average rev-vdW-DF2 put the 7 from the gas 0.56 eV (77%) too low, the 5 splittings on the surface 0.29 eV (31%) too low and the 3 recombinations 0.28 eV (22%) too high. In rev-vdW-DF2, 29 differences between them of over 0.2 eV (0.87 on average) were 58% off, and 86% had the right sign. So rev-vdW-DF2 missed our pass mark (0.2 eV and 25%, with differences under 50% off and 85% right in sign). RPBE met it. Trends between faces are barely tested. No measured case had a halogen, a precursor or a large ligand, or was on Mo or a silicide.", "A random 162 steps were searched again on PET-MAD alone, about three times as hard and from another seed. In rev-vdW-DF2 its top was over 0.1 eV lower (about 14% of a typical barrier) in 24, and that much higher in 11. Only 10 of the lower ones were converged saddles that lead to the products, and those were at most 0.5 eV lower.", "As a test of the program alone, VASP made r²SCAN+rVV10 single points on the same structures for 1099 steps of smaller fragments without spin. Its barriers differed from our DFT code's by a mean 0.004 eV (0.6% of their mean size), and by at most 0.03."], "outcome": "The top is a saddle that was converged on DFT's forces, with a negative curvature along its mode. DFT relaxations from its two sides gave the structures before and after it. Those could stop at 0.05 eV/Å, so either may be a shelf and no true minimum.", "top_above_the_reactants_eV": {"rev-vdW-DF2": 0.22, "r²SCAN+rVV10": 0.25, "optB88-vdW": 0.21, "RPBE": 0.22, "range": "0.04 eV, 18% of their mean size (0.04 eV without RPBE)"}, "reaction_energy_eV": {"rev-vdW-DF2": -0.11, "r²SCAN+rVV10": -0.23, "optB88-vdW": -0.08, "RPBE": -0.03, "range": "0.20 eV, 178% of their mean size (0.15 eV without RPBE)", "signs": "too near zero to tell"}, "rates": {"about": "By transition-state theory, at kT/h over the highest in free energy of the top and the two sides, with no tunnelling, diffusion or count of equivalent paths. Where two fragments meet, a constant is per site, and is to be multiplied by both coverages. The adsorbate's atoms vibrate harmonically on a rigid slab, with imaginary modes and those under 50 cm⁻¹ raised to that, which understates the entropy of what is loosely bound.", "°C": [200, 300, 400], "forward": {"rev-vdW-DF2_zero_point_change_to_the_top_eV": -0.16, "rev-vdW-DF2_prefactor_over_the_top_at_300_°C_per_s": "3.2e+12", "log10_rate_constant_per_s": {"rev-vdW-DF2": [11.7, 11.9, 12.1], "r²SCAN+rVV10": [11.5, 11.7, 11.9], "optB88-vdW": [11.8, 12.0, 12.1], "RPBE": [11.7, 11.9, 12.1], "range": [0.3, 0.3, 0.2], "range_without_RPBE": [0.3, 0.3, 0.2]}}, "backward": {"rev-vdW-DF2_zero_point_change_to_the_top_eV": -0.01, "rev-vdW-DF2_prefactor_over_the_top_at_300_°C_per_s": "6.8e+12", "log10_rate_constant_per_s": {"rev-vdW-DF2": [9.4, 10.0, 10.4], "r²SCAN+rVV10": [7.8, 8.7, 9.4], "optB88-vdW": [9.8, 10.4, 10.7], "RPBE": [10.2, 10.7, 11.0], "range": [2.4, 2.0, 1.6], "range_without_RPBE": [2.0, 1.7, 1.3]}}}, "in_rev-vdW-DF2": {"apart": {"CH3COH*": "C to 1 Pt", "CH3CO*": "C to 1 Pt; O to 1 Pt", "H*": "H to 3 Pt"}, "along_the_path": {"before": {"eV_against_the_top_on_the_structures_mesh": -0.22, "parting_O6–H7_Å": 1.02, "bonded": "C to 1 Pt"}, "top": {"eV_against_the_top_on_the_structures_mesh": 0.0, "parting_O6–H7_Å": 1.4, "bonded": "C to 1 Pt; H to 1 Pt"}, "after": {"eV_against_the_top_on_the_structures_mesh": -0.18, "parting_O6–H7_Å": 2.41, "bonded": "C to 1 Pt; H to 1 Pt"}}, "at_the_top": {"bonds_to_the_slab_Å": {"C5–Pt(s)": [1.98], "H7–Pt(s)": [1.68]}, "own_bonds_Å": {"C1–H2": 1.1, "C1–H3": 1.1, "C1–H4": 1.1, "C1–C5": 1.5, "C5–O6": 1.24}, "bader_charge_e": 0.26, "bader_charges_e": {"C1": 0.01, "H2": 0.05, "H3": 0.06, "H4": 0.06, "C5": 0.81, "O6": -1.03, "H7": 0.29}, "work_function_eV": {"clean": 5.95, "with_it": 5.51}, "d_band_centre_of_the_bonded_atoms_when_clean_eV": -2.18, "largest_move_of_a_slab_atom_Å": 0.23, "wavenumbers_cm-1": "681i 53 88 121 158 265 456 466 612 700 914 973 1044 1177 1317 1389 1394 1583 2935 2999 3037", "structure_Å": "C1 0.00 0.00 3.07; H2 -0.27 -0.13 4.13; H3 0.04 1.07 2.80; H4 1.00 -0.41 2.87; C5 -0.99 -0.70 2.19; O6 -1.90 -1.37 2.71; H7 -2.66 -1.92 1.68; Pt(s) -0.83 -0.57 0.22; Pt(s) -3.10 -2.26 0.09"}}, "run_times": ["a search for a fragment's poses with the learned potential PET-MAD (83 atoms): 590 s on 16 vCPUs (Intel Xeon).", "a search for a step's saddles with the learned potential PET-MAD (83 atoms): 534 s on 16 vCPUs (AMD EPYC).", "rev-vdW-DF2 search for a saddle and its ends in our DFT code, with the learned potential PET-MAD choosing the steps (83 atoms): 1,331 s on 16 vCPUs (Intel Xeon).", "rev-vdW-DF2 relaxation of a slab in our DFT code (76 atoms): 85 s on 16 vCPUs (Intel Xeon).", "rev-vdW-DF2 single point on a slab in our DFT code, with a search for lower electronic states, 3 runs (76 to 83 atoms): 26 to 689 s each on 16 vCPUs (AMD EPYC).", "r²SCAN+rVV10 single point on a slab in our DFT code, with a search for lower electronic states, 2 runs (76 to 83 atoms): 201 to 367 s each on 16 vCPUs (AMD EPYC, Intel Xeon).", "optB88-vdW single point on a slab in our DFT code, with a search for lower electronic states, 2 runs (76 to 83 atoms): 106 to 135 s each on 16 vCPUs (AMD EPYC, Intel Xeon).", "RPBE single point on a slab in our DFT code, with a search for lower electronic states, 2 runs (76 to 83 atoms): 60 to 88 s each on 16 vCPUs (AMD EPYC, Intel Xeon).", "searches for saddles and their ends with a learned potential, and not DFT (83 atoms): 16 s on one shared H100.", "rev-vdW-DF2 force constants of an adsorbate by finite differences in our DFT code, 2 runs (83 atoms): 838 to 1,186 s each on 16 vCPUs (AMD EPYC, Intel Xeon)."]}